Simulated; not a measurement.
{"material": "amorphous Ti₅₉Mo₂₇Pd₁₄", "nominal_atomic_percent": {"Mo": 27.0, "Pd": 14.0, "Ti": 59.0}, "how_its_cells_were_made": "The learned potential PET-MAD-S 1.6 cooled 6 melts of about 100 atoms (starting temperature 1600 to 1800 K) at 13 to 14 K/ps, with its pressure corrected to DFT's, to 45% of their starting temperature, and then to 300 K in a few ps. VASP, in r²SCAN at one k-point, without spin, then relaxed each glass's atoms and volume at 0 K. So fast a quench leaves more disorder than a real glass has, and the composition may really crystallise or unmix.", "cell": "Number 4 of 4. One cell's values scatter about the glass's.", "atoms_in_the_cell": {"Mo": 27, "Pd": 14, "Ti": 59}, "structure": {"method": "A learned potential's quench, relaxed in r²SCAN by VASP.", "cubic_cell_side_angstrom": 11.799, "positions_angstrom": {"Mo": [[6.77, 6.86, 8.07], [5.37, 4.05, 5.11], [11.79, 8.02, 10.69], [6.53, 0.58, 1.49], [4.51, 9.09, 4.4], [8.25, 10.95, 6.71], [10.44, 5.23, 10.08], [2.77, 7.17, 11.22], [11.23, 6.7, 8.07], [11.4, 2.98, 1.43], [1.01, 8.33, 1.75], [6.1, 6.66, 10.4], [7.03, 4.89, 2.87], [3.75, 1.93, 4.87], [3.46, 8.84, 2.04], [3.69, 2.04, 1.17], [10.44, 9.33, 8.39], [9.46, 9.91, 10.94], [3.07, 8.58, 6.41], [1.95, 3.86, 0.58], [1.68, 11.21, 2.1], [10.91, 7.5, 3.31], [10.76, 10.98, 6.44], [0.25, 1.26, 8.52], [11.04, 0.6, 2.35], [4.63, 1.74, 7.72], [9.28, 6.25, 4.84]], "Pd": [[1.07, 3.09, 5.44], [5.3, 3.57, 9.56], [7.38, 8.45, 0.15], [6.54, 11.08, 4.19], [1.84, 6.15, 6.93], [1.48, 10.53, 7.25], [7.39, 1.74, 10.54], [8.2, 5.86, 0.38], [0.67, 4.97, 3.07], [4.14, 11.14, 0.51], [7.66, 2.2, 7.87], [4.18, 4.73, 11.57], [8.63, 2.57, 2.38], [10.92, 0.89, 11.03]], "Ti": [[3.15, 11.51, 9.17], [9.12, 11.73, 9.08], [1.94, 7.35, 4.31], [10.69, 2.94, 4.04], [9.97, 1.79, 6.57], [4.52, 6.46, 6.34], [2.16, 9.72, 11.34], [0.19, 3.23, 10.59], [1.78, 8.21, 8.84], [3.29, 3.93, 7.18], [9.34, 3.61, 0.13], [0.23, 0.61, 4.75], [2.63, 2.59, 9.6], [0.2, 3.71, 7.84], [2.13, 1.24, 6.86], [6.37, 3.46, 0.54], [9.01, 0.57, 4.16], [1.96, 10.22, 4.41], [7.39, 9.23, 9.05], [5.89, 9.55, 2.05], [6.2, 2.13, 3.32], [7.67, 4.54, 9.87], [11.01, 10.11, 3.54], [6.83, 10.94, 11.28], [4.25, 11.18, 6.22], [0.12, 5.79, 0.59], [6.49, 1.29, 5.83], [5.53, 6.53, 1.09], [6.99, 6.33, 5.3], [4.83, 1.26, 10.79], [1.47, 5.45, 9.85], [8.94, 0.73, 0.53], [4.03, 6.01, 9.03], [11.42, 10.35, 0.65], [1.72, 0.84, 11.67], [9.73, 5.19, 2.56], [7.78, 7.45, 2.76], [11.72, 8.4, 5.91], [4.54, 4.13, 2.56], [8.98, 8.03, 6.88], [2.75, 6.13, 1.9], [8.15, 3.6, 5.05], [8.63, 10.3, 1.93], [1.75, 2.22, 2.85], [4.8, 6.66, 3.61], [4.82, 8.86, 11.13], [4.54, 9.0, 8.46], [11.59, 5.48, 5.48], [6.09, 11.61, 8.45], [9.25, 5.04, 7.48], [9.02, 7.26, 9.79], [9.96, 7.83, 0.81], [8.49, 9.44, 4.55], [2.82, 4.72, 4.55], [4.13, 11.74, 3.14], [6.27, 4.37, 7.35], [9.74, 2.72, 9.22], [0.29, 10.72, 9.67], [6.29, 9.03, 6.33]]}}, "density": {"method": "The volume that VASP's r²SCAN gave after the learned potential's quench.", "known_error": "Against 31 measured amorphous metals it was 3% high on average, and its root-mean-square error in a change was 9%.", "g_per_cm3": 6.98}, "resistivity": {"method": "Calculated by the Kubo–Greenwood formula, in r²SCAN without spin, by our plane-wave PAW DFT code, at 500 eV on a shifted 3×3×3 mesh. The formula's delta function is broadened to a half-width of 0.1 eV at 1/e of its height. The conductivity is averaged over the axes. The structure is VASP's relaxed one, with no thermal motion, so the temperature enters only by the Fermi function. Spin–orbit coupling, localisation beyond the cell, and a real sample's impurities, voids and surfaces are left out.", "known_error": "It narrowly missed our bar on 93 measured amorphous metals with under 40% of Mn, Fe and Co. It was about 10% low on average, and the root-mean-square error of the logarithm was 26% (32% among films), against 53% for one constant. By a split made afterwards, the 71 that are based on transition metals give 21% against 28%, with 83% of clearly different pairs in the right order, where our bar is 85%. All ten that measure over 300 µΩ cm came out at 0.4 to 0.7 of that. Only one of the 93 held nitrogen, and none was a boride or phosphide of an early transition metal.", "at_300_k_microohm_cm": 165.0, "at_other_broadenings_microohm_cm": {"0.05 eV": 172.0, "0.2 eV": 153.0, "0.4 eV": 143.0}, "notes_on_the_results": {"cautions": ["Among the checked alloys that were calculated at 100 to 200 µΩ cm, one constant did as well as this method (22%), so a small difference from another such alloy may not be real."]}}, "density_of_states": {"method": "Our sums over the same levels, in r²SCAN without spin, by our plane-wave PAW DFT code, each broadened by exp(−x²/s²) with s = 0.15 eV, and counting both spins.", "known_error": "It wasn't checked against measurements. A measured Sommerfeld coefficient is larger than the bare one, by the electrons' coupling to vibrations and spins.", "at_the_fermi_level_per_ev_and_atom": 1.0}, "run_times": ["r²SCAN ground state and Kubo–Greenwood sums in our DFT code (100 atoms): 378 s on 16 vCPUs (AMD EPYC)."]}